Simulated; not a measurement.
{"material": "A free film of monoclinic (P2₁/c) Hf0.5Zr0.5O2 with (001) faces, 6 layers of cations thick, in a 2×1 cell, at its crystal's own lattice, bare, doped with 1 × (1 La for Hf and 1 F for O) in the cell", "series": ["A free film of Hf0.5Zr0.5O2, 6 layers of cations thick, with 4 in each, at its crystal's own lattice, doped with 1 × (1 La for Hf and 1 F for O) in the cell. What changes is the phase and its face.", "A free film of monoclinic (P2₁/c) Hf0.5Zr0.5O2 with (001) faces, 6 layers of cations thick, in a 2×1 cell, at its crystal's own lattice, bare, doped with 1 × (a dopant's neutral group) in the cell. What changes is the dopant.", "A free film of a compound in the phase monoclinic (P2₁/c) with (001) faces, 6 layers of cations thick, in a 2×1 cell, at its crystal's own lattice, bare, doped with 1 × (1 La for the host's cation and 1 F for O) in the cell. What changes is the compound."], "method": "Plane-wave PAW DFT in VASP 6.6.1, with static nuclei and a 600 eV cutoff, on a neutral periodic film of Zr12Hf11LaO47F with 14 Å of vacuum and a dipole correction. It was cut from the crystal's r²SCAN+rVV10 structure (indexed on a cell of 5.109, 5.208 and 5.269 Å at 90.0°, 99.2° and 90.0°), with a face of 10.217 × 5.208 Å at 90.0°. Hf and Zr fill alternate planes, which cross the film. Energies are on a 1×2 k-mesh that is shifted off Γ. Levels are on a 1×2 one with Γ, which can miss a band's edge, and so are HSE06's energies, as differences from r²SCAN+rVV10's. One-shot HSE06 is HSE06's energy and levels on r²SCAN+rVV10's orbitals, without self-consistency. There is no vibrational energy, substrate or electrode. The cell has 24 cation sites, 4 in each layer, so the dopants aren't dilute. At each depth the learned potential PET-MAD, with an electrostatic term of ours, searched their sites and surroundings, from the undoped film's r²SCAN+rVV10 structure. The dopants stay in the named layers of cations, or for an anion beside them, and anything that only balances their charge may lie about a layer further. The middle is only 2 layers under a face's, so it isn't the bulk. It is both central layers, which dopants may share, so the sign of the vacuum's step there can depend on which the search took. A dopant may also take a Zr's place, and that Zr then takes a nearby Hf's in its layer. r²SCAN+rVV10 relaxed the lowest few, with every atom free and steps from PET-MAD, and the other functionals' values are single points on the lowest that keeps the phase, or failing that the lowest. For the solution energy the undoped film takes up 1 cation of hexagonal La2O3 and 1 HF and gives off 1 cation of monoclinic HfO2 and 0.5 H2O, with molecules as free ones at 0 K. By our own mark, a doped film keeps its phase if the bonds of the half of its cations that lie furthest from the dopants are, as vectors, within 0.16 Å of the undoped film's on average.", "known_errors": ["r²SCAN+rVV10's segregation energies, against 4 estimated from annealed surfaces (Y in ZrO2 and Al2O3, Ca in MgO and Mg in Al2O3): 143% off on average (our mark is 50%), and 3 are too large in size; 4 of 4 have the right sign. This missed our marks. Their trends across dopants, and the solution energies, are unchecked.", "The crystals' ionisation energies in HSE06, one-shot or self-consistent, against 9 from photoemission on oxides and GaN: 7% off on average (our mark is 10%), and 3 are too large in size; the changes between them are 71% off (mark 50%), and 24 of 27 go the right way. This missed our marks.", "A search with twice the effort, from another seed, found a lower form, by over 0.05 eV a cell, in 3 of 35 of the dopants' depths that keep their phase. The largest gain was 1.05 eV a cell, or 70% of their mean solution energy.", "In PBEsol, Quantum ESPRESSO's energies for each area differ from VASP's by 1.1% on average, in 82 of our bare films.", "On average over the 306 of our bare Hf0.5Zr0.5O2 films that had both, one-shot HSE06 differs from self-consistent HSE06 by 0.2% in the energy for each area, +0.05 eV (+0.6%) in the ionisation energy and +0.13 eV (+2.4%) in the gap.", "A dopant's own empty level may be further off. One-shot gaps are wider than self-consistent ones by 10% in TiO2, 32% in CeO2, and within 5% of them in our other compounds that had both.", "A doped film often has several nearly tied forms, and which is lowest can change the vacuum's step by 1 eV, or as much as its whole size."], "thickness_at_the_crystal's_density_nm": 1.56, "segregation_energy_eV_per_La": {"about": "The film's energy with the dopants there, over that with them in its middle.", "in the top layer": {"r²SCAN+rVV10": -2.26, "r²SCAN": -2.27, "PBEsol": -2.171, "LDA": -2.176, "one-shot HSE06": -2.349, "methods_agree_on_the_sign": "yes"}, "in the second layer": {"r²SCAN+rVV10": -0.525, "r²SCAN": -0.546, "PBEsol": -0.67, "LDA": -0.718, "one-shot HSE06": -0.685, "methods_agree_on_the_sign": "yes"}}, "about_the_edges": "Against the vacuum beside each face. The film's own edges are its last filled and first empty levels, wherever in the film they lie.", "the_undoped_film's_own_edges_eV": {"r²SCAN+rVV10": {"top": {"ionisation_energy": 7.33, "electron_affinity": 3.25}, "bottom": {"ionisation_energy": 7.81, "electron_affinity": 3.73}, "gap": 4.08}, "one-shot HSE06": {"top": {"ionisation_energy": 8.1, "electron_affinity": 2.8}, "bottom": {"ionisation_energy": 8.58, "electron_affinity": 3.28}, "gap": 5.3}}, "about_the_sites": "Coordinations are Hoppe's effective ones, with their weighted bond lengths, and charges are Bader's.", "with_the_dopants": {"in the top layer": {"search": "PET-MAD relaxed 581 starts, of which 0 left the phase, and r²SCAN+rVV10 relaxed 3. Of PET-MAD's starts, 5 came from the forms that like dopants or hosts take. The others ended +0.10 and +0.10 eV from this one.", "r²SCAN+rVV10_change_in_the_bonds_far_from_them_A": 0.0, "that_change_in_each_layer_from_the_top_A": [0.31, 0.09, 0.02, 0.01, 0.0, 0.0], "solution_energy_eV_per_La": {"r²SCAN+rVV10": -2.873, "r²SCAN": -2.792, "PBEsol": -2.615, "LDA": -2.891, "one-shot HSE06": -2.757, "methods_agree_on_the_sign": "yes"}, "change_from_the_undoped_film_in_the_top's_vacuum_over_the_bottom's_eV": {"r²SCAN": -0.92, "PBEsol": -0.89, "LDA": -0.89}, "the_film's_own_edges_eV": {"r²SCAN+rVV10": {"top": {"ionisation_energy": 6.71, "electron_affinity": 2.34}, "bottom": {"ionisation_energy": 8.11, "electron_affinity": 3.74}, "gap": 4.37}, "one-shot HSE06": {"top": {"ionisation_energy": 7.46, "electron_affinity": 1.85}, "bottom": {"ionisation_energy": 8.86, "electron_affinity": 3.25}, "gap": 5.61}}, "r²SCAN+rVV10_sites": [{"what": "La", "depth_under_the_top_layer_A": -0.52, "coordination": 4.0, "bond_A": 2.321, "bader_charge_e": 2.18}, {"what": "F", "depth_under_the_top_layer_A": -0.89, "distances_to_those_before_A": [2.7], "as": "1 F on 2 cations at 2.37 Å, -0.79 e"}]}, "in the second layer": {"search": "PET-MAD relaxed 623 starts, of which 0 left the phase, and r²SCAN+rVV10 relaxed 3. Of PET-MAD's starts, 6 came from the forms that like dopants or hosts take. The others ended +0.25 and +0.57 eV from this one.", "r²SCAN+rVV10_change_in_the_bonds_far_from_them_A": 0.1, "that_change_in_each_layer_from_the_top_A": [0.64, 0.37, 0.18, 0.08, 0.04, 0.04], "solution_energy_eV_per_La": {"r²SCAN+rVV10": -1.138, "r²SCAN": -1.068, "PBEsol": -1.114, "LDA": -1.434, "one-shot HSE06": -1.092, "methods_agree_on_the_sign": "yes"}, "change_from_the_undoped_film_in_the_top's_vacuum_over_the_bottom's_eV": {"r²SCAN": 1.04, "PBEsol": 0.92, "LDA": 0.94}, "the_film's_own_edges_eV": {"r²SCAN+rVV10": {"top": {"ionisation_energy": 8.34, "electron_affinity": 4.25}, "bottom": {"ionisation_energy": 7.78, "electron_affinity": 3.69}, "gap": 4.09}, "one-shot HSE06": {"top": {"ionisation_energy": 9.1, "electron_affinity": 3.76}, "bottom": {"ionisation_energy": 8.54, "electron_affinity": 3.2}, "gap": 5.34}}, "r²SCAN+rVV10_sites": [{"what": "La", "depth_under_the_top_layer_A": 2.48, "coordination": 7.2, "bond_A": 2.415, "bader_charge_e": 2.17}, {"what": "F", "depth_under_the_top_layer_A": 3.44, "distances_to_those_before_A": [2.34], "as": "1 F on 3 cations at 2.23 Å, -0.80 e"}]}, "in the middle": {"search": "PET-MAD relaxed 604 starts, of which 10 left the phase, and r²SCAN+rVV10 relaxed 3. Of PET-MAD's starts, 7 came from the forms that like dopants or hosts take. The others ended +0.13 and +0.22 eV from this one.", "r²SCAN+rVV10_change_in_the_bonds_far_from_them_A": 0.08, "that_change_in_each_layer_from_the_top_A": [0.04, 0.07, 0.13, 0.28, 0.25, 0.14], "solution_energy_eV_per_La": {"r²SCAN+rVV10": -0.613, "r²SCAN": -0.522, "PBEsol": -0.444, "LDA": -0.716, "one-shot HSE06": -0.408, "methods_agree_on_the_sign": "yes"}, "change_from_the_undoped_film_in_the_top's_vacuum_over_the_bottom's_eV": {"r²SCAN+rVV10": 0.04, "r²SCAN": 0.04, "PBEsol": 0.05, "LDA": 0.05}, "the_film's_own_edges_eV": {"r²SCAN+rVV10": {"top": {"ionisation_energy": 7.35, "electron_affinity": 3.36}, "bottom": {"ionisation_energy": 7.79, "electron_affinity": 3.8}, "gap": 3.99}, "one-shot HSE06": {"top": {"ionisation_energy": 8.12, "electron_affinity": 2.88}, "bottom": {"ionisation_energy": 8.56, "electron_affinity": 3.32}, "gap": 5.24}}, "r²SCAN+rVV10_sites": [{"what": "La", "depth_under_the_top_layer_A": 8.04, "coordination": 7.2, "bond_A": 2.403, "bader_charge_e": 2.17}, {"what": "F", "depth_under_the_top_layer_A": 8.87, "distances_to_those_before_A": [2.41], "as": "1 F on 3 cations at 2.28 Å, -0.81 e"}]}}, "r²SCAN+rVV10_structure_with_the_dopants_in_the_top_layer": {"cell_A": [[10.217, 0.0, 0.0], [0.0, 5.208, 0.0], [0.0, 0.0, 29.4]], "fractional_positions": {"O": "0.1912 0.5999 0.7625; 0.6966 0.7468 0.7569; 0.9816 0.1595 0.7473; 0.4326 0.7092 0.7034; 0.9277 0.6861 0.6998; 0.7366 0.2629 0.6865; 0.2313 0.2494 0.6821; 0.1878 0.7534 0.6719; 0.6983 0.7695 0.6679; 0.5055 0.3193 0.6557; 0.9931 0.2829 0.6528; 0.4638 0.8171 0.6129; 0.9684 0.8033 0.6107; 0.2764 0.2586 0.5930; 0.7728 0.2519 0.5924; 0.2325 0.7454 0.5831; 0.7340 0.7425 0.5804; 0.0456 0.1902 0.5638; 0.5432 0.1950 0.5638; 0.5075 0.6906 0.5220; 0.0078 0.6873 0.5215; 0.3169 0.2448 0.5030; 0.8167 0.2451 0.5028; 0.2732 0.7547 0.4939; 0.7756 0.7550 0.4911; 0.0859 0.3026 0.4749; 0.5850 0.3016 0.4745; 0.5578 0.7948 0.4302; 0.0518 0.8004 0.4299; 0.3585 0.2485 0.4142; 0.8577 0.2540 0.4141; 0.3163 0.7398 0.4059; 0.8181 0.7504 0.4008; 0.1218 0.2039 0.3865; 0.6213 0.2231 0.3849; 0.1224 0.7349 0.3355; 0.6191 0.7806 0.3322; 0.8893 0.2577 0.3284; 0.3748 0.1798 0.3261; 0.3786 0.6891 0.3214; 0.8745 0.7631 0.3105; 0.1598 0.2838 0.2943; 0.6539 0.3348 0.2921; 0.1048 0.7836 0.2452; 0.3917 0.8449 0.2405; 0.6719 0.8313 0.2391; 0.9012 0.2810 0.2375", "F": "0.5102 0.2484 0.7539", "La": "0.2943 0.9570 0.7412", "Zr": "0.8225 0.9702 0.7241; 0.0786 0.4508 0.7155; 0.3404 0.5448 0.6414; 0.8471 0.5384 0.6363; 0.3844 0.9578 0.5499; 0.8867 0.9559 0.5487; 0.4272 0.5407 0.4603; 0.9285 0.5376 0.4590; 0.4693 0.9540 0.3712; 0.9735 0.9589 0.3687; 0.0094 0.5133 0.2760; 0.5351 0.6503 0.2713", "Hf": "0.5966 0.5189 0.7138; 0.1274 0.0401 0.6261; 0.6185 0.0535 0.6254; 0.1666 0.4564 0.5363; 0.6666 0.4575 0.5352; 0.2076 0.0383 0.4467; 0.7098 0.0468 0.4455; 0.2547 0.4415 0.3571; 0.7412 0.4790 0.3554; 0.2489 0.9310 0.2828; 0.7853 0.0670 0.2731"}}, "run_times": ["a crystal's r²SCAN+rVV10 relaxation in VASP, with steps from PET-MAD, 7 runs (12 to 24 atoms): 246 to 776 s each on 16 vCPUs (AMD EPYC, Intel Xeon).", "a search of the faces with the learned potential PET-MAD, 4 runs (36 to 72 atoms): 219 to 600 s each on 16 vCPUs (AMD EPYC, Intel Xeon).", "a film's r²SCAN+rVV10 relaxation in VASP, with steps from PET-MAD, 13 runs (36 to 72 atoms): 715 to 2,372 s each on 16 vCPUs (AMD EPYC, Intel Xeon).", "a search of the dopants' sites with the learned potential PET-MAD, 12 runs (72 atoms): 188 to 496 s each on 32 vCPUs (AMD EPYC, Intel Xeon).", "a search of the dopants' sites with the learned potential PET-MAD, 6 runs (72 atoms): 37 to 74 s each on 8 vCPUs (AMD EPYC, Intel Xeon).", "a film's single points in VASP, in r²SCAN+rVV10, r²SCAN, PBEsol and the LDA, with Bader's charges by critic2, 4 runs (72 atoms): 1,805 to 2,761 s each on 16 vCPUs (AMD EPYC, Intel Xeon).", "a film's one-shot HSE06 single point in VASP, after one in r²SCAN+rVV10, 4 runs (72 atoms): 1,168 to 1,818 s each on 16 vCPUs (AMD EPYC, Intel Xeon).", "a crystal's single points in VASP, in r²SCAN+rVV10, r²SCAN, PBEsol and the LDA, with Bader's charges by critic2, 2 runs (5 to 24 atoms): 186 to 379 s each on 8 vCPUs (AMD EPYC).", "a crystal's one-shot HSE06 single point in VASP, after one in r²SCAN+rVV10 (24 atoms): 148 s on 16 vCPUs (AMD EPYC).", "a crystal's r²SCAN+rVV10 relaxation in VASP, with steps from PET-MAD (5 atoms): 461 s on 8 vCPUs (AMD EPYC).", "a crystal's one-shot HSE06 single point in VASP, after one in r²SCAN+rVV10, 2 runs (5 to 12 atoms): 135 to 155 s each on 8 vCPUs (AMD EPYC).", "a crystal's single points in VASP, in r²SCAN+rVV10, r²SCAN, PBEsol and the LDA, with Bader's charges by critic2 (12 atoms): 176 s on 16 vCPUs (AMD EPYC).", "a molecule's r²SCAN+rVV10 relaxation in VASP, and its single points in the other functionals, 2 runs (2 to 3 atoms): 457 to 496 s each on 16 vCPUs (AMD EPYC)."]}